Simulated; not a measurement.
{"formula": "Cs3Tl3PbCl8", "space_group": "R-3m", "property": "spin–orbit splittings at the band edges", "method": {"name": "r²SCAN with spin–orbit coupling", "program": "dft", "known_error": "In our tests on 11 semiconductors with no atom heavier than tellurium, r²SCAN's split-off energies were typically 5% under the measured ones (in Carrier and Wei, arXiv:cond-mat/0403409), while its gaps are usually too narrow, and its spin splittings have had only one test against measurement (Sakano et al., arXiv:1205.3005)."}, "notes": ["The bands, and so the gap, were made self-consistent with spin–orbit coupling, with no atom moved.", "The crystal has an inversion, which with time reversal keeps every level twofold, so no band's spins are split.", "The ground state's gap with the coupling is from another run, whose band edges were sought in another way.", "Coordinates of k are in the reciprocal axes of the conventional cell.", "The remaining notes are on the crystal's structure and ground state.", "Without spin–orbit coupling, the gap in r²SCAN+rVV10 of a halide of Tl or Pb is typically about 10% too narrow.", "With spin–orbit coupling a gap in r²SCAN+rVV10 is usually too narrow, so it needn't be nearer the real one than the gap without."], "structure": {"cell": {"a": 9.11, "c": 23.945}, "sites": [["Cs", "9d", 0.5, 0, 0.5], ["Tl", "9e", 0.5, 0, 0], ["Pb", "3a", 0, 0, 0], ["Cl", "6c", 0, 0, 0.2574], ["Cl", "18h", 0.1511, 0.8489, 0.0695]], "relaxed_in": "r²SCAN+rVV10", "starting_structure": "a calculated one from the Alexandria database"}, "values": {"r²SCAN_gap_without_the_coupling_eV": 3.89, "r²SCAN_gap_with_the_coupling_eV": 3.58, "valence_top_at": "zone-boundary point k = (0.5, 0, 0.5)", "conduction_bottom_at": "zone-boundary point k = (0, 0, 1.5)", "valence_spin_splitting_meV": 0, "valence_spin_splitting_coefficient_α_eV_Å": 0, "conduction_spin_splitting_meV": 0, "conduction_spin_splitting_coefficient_α_eV_Å": 0}, "ground_state": {"method": "r²SCAN+rVV10", "program": "dft", "energy_above_hull_meV_per_atom": 57, "magnetic_order": "none"}, "notes_on_the_results": {"notes": ["Without the coupling, neither edge is a threefold level that lies clear of the other bands, so no split-off energy is given."]}, "run_times": {"this_property": ["r²SCAN single point, 2 runs (15 atoms): 11 s (16 k-points) and 17 s (4×4×4 k-mesh) on 4 vCPUs (Intel Xeon).", "r²SCAN single point with band energies (15 atoms, 16 k-points, bands at 30 k-points): 16 s on 16 vCPUs (Intel Xeon).", "r²SCAN single point with band energies (15 atoms, 16 k-points, bands at 24 k-points): 26 s on 4 vCPUs (Intel Xeon).", "r²SCAN+SOC single point with band energies (15 atoms, 16 k-points, with a search for the band edges over many further k-points): 25 s on 16 vCPUs (Intel Xeon).", "Together these used 15 vCPU-minutes."]}}